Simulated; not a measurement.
{"title": "BH₃(g) → BH₂* + H*, at the two atoms of one dimer (bare Si and bare Sb) on Si(001)-2×1", "sort": "dissociative adsorption", "process": "epitaxy on Si from the vapour, or its doping, pretreatment or contamination", "equation": "BH₃(g) → BH₂* + H*", "surface": "Si(001)-2×1: rows of dimers, eight to a cell. It is clean. The site is the two atoms of one dimer (Si and Sb), which are bare. In the equation, * marks a group on the surface.", "molecules": ["borane"], "series": [{"series": "dissociative adsorption, as the site's atoms change (reaction: BH₃(g) → BH₂* + H*; crystal: Si; face: (001)-2×1; cover of the other sites: none; site: the two atoms of one dimer)", "what_changes": "the site's atoms", "here": "at the two atoms of one dimer (bare Si and bare Sb)"}, {"series": "dissociative adsorption, as the reaction changes (crystal: Si; face: (001)-2×1; cover of the other sites: none; at the two atoms of one dimer (bare Si and bare Sb))", "what_changes": "the reaction", "here": "BH₃(g) → BH₂* + H*"}], "method": {"slab": "The slab has 7 atomic layers, and was built at the bulk's r²SCAN+rVV10 lattice constants. Its lowest two layers are held, as is the underside's ending of H. The top's reconstruction and cover were chosen, and weren't tested against others. For this record DFT relaxed all but the 64 held atoms of the slab's 144 (Si₁₁₁SbH₃₂), in a periodic cell of 15.37 by 15.37 Å at 90° (2.36 nm²) that is 25 Å high.", "dft": "Plane-wave PAW DFT in our DFT code, with a cutoff of 510 eV (around which the plane waves fade out), the single k-point (0.25, 0.25), Gaussian smearing of 0.02 eV and a dipole correction. Each gas is one molecule in a box, at the same cutoff. Structures were converged on r²SCAN+rVV10's own forces, to 0.03 eV/Å unless a doubt says otherwise, by our optimiser, in which a learned potential only chooses the next point. Each energy is then a single point with a search for lower electronic states, magnetic ones included. The values in HSE06-D3(BJ), rev-vdW-DF2 and RPBE are such single points on r²SCAN+rVV10's structures, and not those methods' own minima or saddles. RPBE has no dispersion term, so can put a state that dispersion binds, as it does a large adsorbed molecule, far too high.", "search": "Paths were searched with the potential PET-MAD (PET-MAD-S 1.6, learned from r²SCAN without spin), with D3(BJ) added. From 2 choices of reacting atoms it relaxed 229 poses with the bonds half made, tried to climb from 31 of them to saddles, and drove the bonds from 20 other starts, and found 20 paths, repeats included. The choices were of these sorts: BH₂ goes to the Si atom and H to the Sb atom; BH₂ goes to the Sb atom and H to the Si atom. Some of those tries were on this slab with its other bare atoms of group IV capped by H, since the potential can let them catch the fragments. A saddle from there was only a first guess on the bare slab. 4 of the lowest paths were then tried in DFT. The record gives one that runs downhill from the gas if there is one, and otherwise the lowest, preferring those without side reactions. Each saddle has a negative curvature in DFT, and was followed down on both sides. A lower path, or another reaction altogether, may exist. Any barrier between the gas and the path's start wasn't searched for in DFT.", "zero_point_terms": "They are harmonic, from the vibrations of 10 atoms at and around the reacting bonds, with all the others held. Each is for r²SCAN+rVV10's own states, and needn't suit a method whose value is between others. ", "warnings": "The optimiser's points go through the program's interface for dynamics, which can warn of a trajectory's energy whenever the search jumps to an unrelated structure. A real change of electronic state at a given structure shows against its single point, and is then listed as a doubt."}, "known_errors": ["This sort of step missed our check against measurements. Against 3 measured activation energies of hydrides' and HCl's sticking on Si(001) and Ge(001), with zero-point terms added and the lowest of our mechanisms for each, r²SCAN+rVV10 was off by 0.33 eV on average (98% of their mean size), and too low in each. On the same structures the error was 0.26 eV (77%) in HSE06-D3(BJ), 0.21 eV (62%) in rev-vdW-DF2, 0.19 eV (57%) in RPBE. An apparent activation energy of sticking is only a rough measure of the saddle's energy from the gas.", "In 94 random steps of this kind, a second search with two to four times the tries found a path more than 0.1 eV lower, or one with no barrier, in 6, where barriers averaged 1.0 eV. Six slower ones hadn't ended, and neither search can find a mechanism that wasn't among its routes.", "On our structures, mostly of non-metals, VASP's single points repeated 133 of r²SCAN+rVV10's barriers to 0.008 eV on average (1% of their mean size), and 159 reaction energies to 0.012 eV (1%). A finer k-mesh moved such values by under 0.01 eV on average (under 1%), and by 0.17 eV at most.", "Energies are electronic ones, extrapolated to no smearing, with no zero-point, thermal or entropy terms and no spin–orbit coupling. They hold for this slab and coverage, and the slab's size wasn't varied for this case."], "doubts": ["Some of these results are doubtful; see the notes after them."], "reacting_bonds": {"site_and_mechanism": "BH₂ goes to the Sb atom and H to the Si atom", "bonds_to_form": ["B145–Sb12", "H146–Si11"], "bonds_to_break": ["B145–H146"]}, "outcome": "One saddle was found on the path.", "values": [{"quantity": "barrier", "definition": "The energy of the saddle less that of the adsorbed complex. The path itself starts 1.19 eV above the latter, and no barrier between those two was calculated.", "eV": {"r²SCAN+rVV10": 1.61, "HSE06-D3(BJ)": 1.62, "rev-vdW-DF2": 1.4, "RPBE": 1.44}, "agreement": "The slab's 3 methods with dispersion span 0.22 eV, or 14% of r²SCAN+rVV10's value.", "zero_point_term_to_add_eV": {"r²SCAN+rVV10": -0.07}}, {"quantity": "saddle's energy from the gas", "definition": "The energy of the saddle less that of the reactants apart. It's negative where the saddle lies below the gas's level.", "eV": {"r²SCAN+rVV10": -0.62, "HSE06-D3(BJ)": -0.58, "rev-vdW-DF2": -0.59, "RPBE": -0.23}, "agreement": "The slab's 3 methods with dispersion agree on the sign, and span 0.04 eV, or 6% of r²SCAN+rVV10's value. RPBE, without dispersion, has the same sign as r²SCAN+rVV10.", "zero_point_term_to_add_eV": {"r²SCAN+rVV10": 0.02}}, {"quantity": "reverse barrier, with further reactions", "definition": "The energy of the saddle less that of the path's end. It isn't that of the equation as written, since other bonds have changed too (in the path's end, Si11–Sb12 parted).", "eV": {"r²SCAN+rVV10": 0.87, "HSE06-D3(BJ)": 0.9, "rev-vdW-DF2": 0.81, "RPBE": 0.77}, "agreement": "The slab's 3 methods with dispersion span 0.09 eV, or 10% of r²SCAN+rVV10's value.", "zero_point_term_to_add_eV": {"r²SCAN+rVV10": -0.04}}, {"quantity": "adsorption energy", "definition": "The energy of the adsorbed complex less that of the reactants apart. It's negative where the gas binds, before it reacts. Only places near the reacting sites were searched.", "eV": {"r²SCAN+rVV10": -2.23, "HSE06-D3(BJ)": -2.2, "rev-vdW-DF2": -1.99, "RPBE": -1.67}, "agreement": "The slab's 3 methods with dispersion agree on the sign, and span 0.24 eV, or 11% of r²SCAN+rVV10's value. RPBE, without dispersion, has the same sign as r²SCAN+rVV10.", "zero_point_term_to_add_eV": {"r²SCAN+rVV10": 0.09}}, {"quantity": "reaction energy, with further reactions", "definition": "The energy of the path's end less that of the reactants apart. It's negative where the step releases energy. The product is the minimum in which this path ends, and may not be the lowest. It isn't that of the equation as written, since other bonds have changed too (in the path's end, Si11–Sb12 parted).", "eV": {"r²SCAN+rVV10": -1.49, "HSE06-D3(BJ)": -1.48, "rev-vdW-DF2": -1.4, "RPBE": -1.0}, "agreement": "The slab's 3 methods with dispersion agree on the sign, and span 0.09 eV, or 6% of r²SCAN+rVV10's value. RPBE, without dispersion, has the same sign as r²SCAN+rVV10.", "zero_point_term_to_add_eV": {"r²SCAN+rVV10": 0.07}}], "rate_constants": {"about": "log₁₀ of rates in s⁻¹ over one saddle at one site, by harmonic transition-state theory. Each takes its method's energies, and r²SCAN+rVV10's quantum vibrations of the atoms that the zero-point terms cover, with those under 50 cm⁻¹ raised to that. The spread is that of the methods with dispersion. It isn't the whole error, since tunnelling, other paths, anharmonic motion and the other atoms' entropy are left out. None is given where a barrier is too low for the theory, or from a molecule that the method binds by under 3kT. They haven't been checked against measurements, and aren't rates of growth or etching.", "tables": [{"of": "From the adsorbed complex over the saddle. The molecule can desorb instead, so this doesn't rank gases by how readily they react. ", "rates": [{"celsius": 400, "log10_per_second": {"r²SCAN+rVV10": 1.9, "HSE06-D3(BJ)": 1.7, "rev-vdW-DF2": 3.4, "RPBE": 3.1}, "spread_in_decades": 1.7}, {"celsius": 600, "log10_per_second": {"r²SCAN+rVV10": 4.6, "HSE06-D3(BJ)": 4.5, "rev-vdW-DF2": 5.8, "RPBE": 5.5}, "spread_in_decades": 1.3}, {"celsius": 800, "log10_per_second": {"r²SCAN+rVV10": 6.3, "HSE06-D3(BJ)": 6.2, "rev-vdW-DF2": 7.3, "RPBE": 7.1}, "spread_in_decades": 1.1}, {"celsius": 1000, "log10_per_second": {"r²SCAN+rVV10": 7.5, "HSE06-D3(BJ)": 7.4, "rev-vdW-DF2": 8.3, "RPBE": 8.1}, "spread_in_decades": 0.9}]}]}, "notes": ["HSE06-D3(BJ)'s values are less sure, since the program warned of the surface before the step, the saddle, the path's end and the adsorbed complex (dispersion reference change)."], "states": {"about": "All of these are r²SCAN+rVV10's, unless a key names another method. An atom's number is its place in the cell, and a bonded neighbour is any atom within about 1.3 times the sum of the covalent radii, which at a saddle can be a mere contact. Energies count from the surface before the step, with any arriving gas far away. An imaginary wavenumber is from DFT's curvature along a direction that the optimiser's model gave, so its size is a lower limit. Stiff vibrations are the harmonic ones above 1300 cm⁻¹, of the atoms around the reacting bonds alone. Bader's charges are left out where their basins were doubtful, and on a slab with covalent bonds between like atoms, where their signs can mislead. Löwdin's are on another scale, and are too positive by the electrons that their orbitals miss, as their mean shows. Atoms' moments are Hirshfeld's. A slab's gap and edges are those of the whole thin slab at its k-points, surface states and underside included, so they aren't the material's own. Those points omit Γ, so they can overstate even the slab's gap, and serve only to compare states. Where a molecule has no bound empty level, its LUMO is a state of its box. The dipole is the whole cell's, and is positive where its positive end is on top.", "in_order": [{"state": "the surface before the step", "is": "a minimum", "bonded_neighbours_Å": {"Si11": "Si27 2.34, Si23 2.34, Sb12 2.65", "Sb12": "Si24 2.62, Si28 2.62, Si11 2.65"}, "loewdin_charges_e": {"Si11": 0.03, "Sb12": 0.14, "mean of all atoms": 0.04}, "moments_muB": {"cell": 1.0, "Si11": 0.58}, "gap_eV": {"r²SCAN+rVV10": 0.49, "HSE06-D3(BJ)": 0.82}, "band_edges_from_the_vacuum_eV": {"r²SCAN+rVV10": {"highest_filled": -5.18, "lowest_empty": -4.69}, "HSE06-D3(BJ)": {"highest_filled": -5.3, "lowest_empty": -4.48}}, "dipole_e_Å": -0.27}, {"state": "the arriving gas", "is": "a molecule of BH₃", "lengths_Å": {"B145–H146": 1.19}, "stiff_vibrations_per_cm": [2560, 2691, 2692], "bonded_neighbours_Å": {"B145": "H147 1.19, H148 1.19, H146 1.19", "H146": "B145 1.19"}, "loewdin_charges_e": {"B145": 0.02, "H146": 0.06, "mean of all atoms": 0.05}, "homo_lumo_gap_eV": {"r²SCAN+rVV10": 6.27, "HSE06-D3(BJ)": 7.17}}, {"state": "the adsorbed complex", "is": "a minimum off the path, the lowest that was found with the gas whole, which may lie at another site", "energy_eV": -2.23, "lengths_Å": {"B145–H146": 1.2, "B145–Si7": 2.03, "H148–Si8": 1.61}, "stiff_vibrations_per_cm": [1323, 1691, 2524, 2619], "bonded_neighbours_Å": {"Si7": "B145 2.03, Si19 2.34, Si23 2.35, Si8 2.36", "Si8": "H148 1.61, B145 2.27, Si24 2.33, Si20 2.34, Si7 2.36", "B145": "H147 1.20, H146 1.20, H148 1.42, Si7 2.03, Si8 2.27", "H146": "B145 1.20", "H148": "B145 1.42, Si8 1.61"}, "loewdin_charges_e": {"Si7": 0.15, "Si8": 0.3, "B145": -0.48, "H146": 0.08, "H148": 0.09, "mean of all atoms": 0.04}, "moments_muB": {"cell": 1.0, "Si11": 0.59}, "gap_eV": {"r²SCAN+rVV10": 0.57, "HSE06-D3(BJ)": 0.93}, "dipole_e_Å": -0.32, "other_bonds_since_the_reactants": "Si7–B145, Si8–B145 and Si8–H148 formed"}, {"state": "the path's start", "is": "a minimum", "energy_eV": -1.04, "lengths_Å": {"B145–Sb12": 2.37, "H146–Si11": 1.64, "B145–H146": 1.32}, "other_bonds_since_the_reactants": "Si11–B145 formed"}, {"state": "the saddle", "is": "a saddle", "energy_eV": -0.62, "lengths_Å": {"B145–Sb12": 2.4, "H146–Si11": 1.56, "B145–H146": 1.54}, "angles_deg": {"H146–B145–Sb12": 147, "B145–H146–Si11": 84}, "imaginary_wavenumber_per_cm": 442, "stiff_vibrations_per_cm": [1888, 2534, 2621], "bonded_neighbours_Å": {"Si11": "H146 1.56, B145 2.07, Si27 2.32, Si23 2.32", "Sb12": "B145 2.40, Si24 2.59, Si28 2.59", "B145": "H147 1.20, H148 1.20, Si11 2.07, Sb12 2.40", "H146": "Si11 1.56"}, "loewdin_charges_e": {"Si11": 0.29, "Sb12": 0.34, "B145": -0.55, "H146": 0.12, "mean of all atoms": 0.04}, "moments_muB": {"cell": 1.0, "Si11": 0.28, "Sb12": 0.28}, "gap_eV": {"r²SCAN+rVV10": 0.19, "HSE06-D3(BJ)": 0.48}, "dipole_e_Å": -0.33, "other_bonds_since_the_reactants": "Si11–B145 formed, and Si11–Sb12 parted"}, {"state": "the path's end", "is": "a minimum", "energy_eV": -1.49, "lengths_Å": {"B145–Sb12": 2.29, "H146–Si11": 1.5, "B145–H146": 2.97}, "stiff_vibrations_per_cm": [2090, 2450, 2509], "bonded_neighbours_Å": {"Si11": "H146 1.50, B145 2.00, Si27 2.36, Si23 2.36", "Sb12": "B145 2.29, Si24 2.58, Si28 2.58", "B145": "H148 1.21, H147 1.21, Si11 2.00, Sb12 2.29", "H146": "Si11 1.50"}, "loewdin_charges_e": {"Si11": 0.34, "Sb12": 0.3, "B145": -0.69, "H146": -0.07, "mean of all atoms": 0.04}, "moments_muB": {"cell": 1.0, "Si7": 0.47}, "gap_eV": {"r²SCAN+rVV10": 0.42, "HSE06-D3(BJ)": 0.72}, "dipole_e_Å": -0.46, "other_bonds_since_the_reactants": "Si11–B145 formed, and Si11–Sb12 parted"}]}, "structures": {"about": "Positions in Å of the reacting groups and the atoms that hold them, with the vacuum along +z. The slab is periodic in its plane, so two bonded atoms may be printed a cell apart. The minima and saddles are r²SCAN+rVV10's.", "the path's start": "Si11 8.41 7.69 14.71; Sb12 11.04 7.69 15.32; Si23 7.82 5.62 13.78; Si24 11.41 5.67 13.69; Si27 7.82 9.75 13.78; Si28 11.41 9.71 13.69; B145 9.20 7.69 16.81; H146 7.98 7.68 16.29; H147 9.28 6.63 17.36; H148 9.28 8.74 17.36", "the saddle": "Si11 8.09 7.69 14.89; Sb12 11.44 7.69 15.49; Si23 7.77 5.66 13.80; Si24 11.44 5.77 13.74; Si27 7.77 9.71 13.80; Si28 11.44 9.60 13.75; B145 9.30 7.69 16.58; H146 7.77 7.69 16.41; H147 9.35 6.66 17.19; H148 9.35 8.72 17.18", "the path's end": "Si11 7.86 7.72 15.26; Sb12 11.51 7.70 15.56; Si23 7.72 5.86 13.81; Si24 11.51 5.85 13.77; Si27 7.77 9.60 13.84; Si28 11.46 9.57 13.78; B145 9.42 7.64 16.51; H146 6.51 7.71 15.93; H147 9.43 6.60 17.11; H148 9.43 8.62 17.21"}, "notes_on_the_results": {"doubts": ["In the adsorbed complex the molecule is bonded to Si7, outside the named site. So a value that counts from or to that complex isn't this site's own.", "The path's start lies 1.19 eV above the adsorbed complex. No path up to it was converged, so a higher saddle may lie there. Or a much easier way may start from that complex.", "By the path's end, Si11–Sb12 parted too. The equation doesn't show that, and the energies include it."]}, "run_times": ["relaxations with the learned potential PET-MAD and D3(BJ) (144 atoms): 79 s on 8 vCPUs (AMD EPYC).", "r²SCAN+rVV10 relaxation in our DFT code, with the learned potential PET-MAD choosing the steps, 9 runs (144 to 148 atoms): 331 to 2,357 s each on 16 vCPUs (AMD EPYC, Intel Xeon).", "r²SCAN+rVV10 single point in our DFT code, with a search for lower electronic states, 12 runs (144 to 148 atoms): 114 to 557 s each on 16 vCPUs (AMD EPYC).", "search for the step's paths with the learned potential PET-MAD and D3(BJ), 2 runs (148 to 162 atoms): 3,556 to 5,087 s each on 16 vCPUs (AMD EPYC).", "r²SCAN+rVV10 relaxation of a molecule in our DFT code, with the learned potential PET-MAD choosing the steps (4 atoms): 18 s on 8 vCPUs (AMD EPYC).", "r²SCAN+rVV10 single point of a molecule in our DFT code, with a search for lower electronic states (4 atoms): 20 s on 8 vCPUs (AMD EPYC).", "r²SCAN+rVV10 search for saddles and their ends in our DFT code, with the learned potential PET-MAD choosing the steps (148 atoms): 2,599 s on 16 vCPUs (AMD EPYC).", "rev-vdW-DF2 single point of a molecule in our DFT code, with a search for lower electronic states (4 atoms): 9 s on 8 vCPUs (AMD EPYC).", "RPBE single point of a molecule in our DFT code, with a search for lower electronic states (4 atoms): 6 s on 8 vCPUs (AMD EPYC).", "HSE06-D3(BJ) single point of a molecule in our DFT code, with a search for lower electronic states (4 atoms): 12 s on 8 vCPUs (AMD EPYC).", "rev-vdW-DF2 single point in our DFT code, with a search for lower electronic states (144 atoms): 135 s on 16 vCPUs (Intel Xeon).", "RPBE single point in our DFT code, with a search for lower electronic states (144 atoms): 94 s on 16 vCPUs (AMD EPYC).", "HSE06-D3(BJ) single point in our DFT code, with a search for lower electronic states (144 atoms): 23 s on one H200.", "rev-vdW-DF2 single points on 3 structures in our DFT code, with a search for lower electronic states (148 atoms): 567 s on 16 vCPUs (AMD EPYC).", "RPBE single points on 3 structures in our DFT code, with a search for lower electronic states (148 atoms): 359 s on 16 vCPUs (AMD EPYC).", "HSE06-D3(BJ) single points on 3 structures in our DFT code, with a search for lower electronic states (148 atoms): 70 s on one H200.", "r²SCAN+rVV10 force constants by finite differences in our DFT code, 4 runs (144 to 148 atoms): 1,305 to 2,426 s each on 16 vCPUs (AMD EPYC, Intel Xeon).", "r²SCAN+rVV10 force constants by finite differences in our DFT code (4 atoms): 39 s on 8 vCPUs (AMD EPYC).", "search for the lowest product with the learned potential PET-MAD and D3(BJ) (148 atoms): 507 s on 16 vCPUs (AMD EPYC)."]}